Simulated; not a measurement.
{"formula": "CeTe", "space_group": "Pm-3m", "property": "relaxed structure and formation energy", "method": {"name": "r²SCAN+rVV10", "program": "our DFT code", "known_error": "On compounds with a large volume per atom in our tests, it missed measured formation enthalpies by 0.06 eV per atom and volumes by 1.7% on average. Its competing phases and elements may have used any of our builds."}, "notes": ["A learned potential took the relaxation's first steps, and DFT finished it. No distortion of lower symmetry was looked for, except any that an order of spins or orbitals brings, so the crystal may be unstable against one.", "The values with spin–orbit coupling rest on a further run, with no atom moved and the spins started along c. All the others leave it out. In our tests on six compounds, our DFT code and VASP differed by 0.01 eV per atom on average in the coupling's effect on the formation energy.", "The states at the Fermi level are averaged over about 0.1 eV.", "The formation energy is relative to fcc Ce and trigonal Te.", "The relaxed crystal is itself among the listed phases, one from the Materials Project.", "r²SCAN leaves the 4f electron of trivalent Ce at the Fermi level, which can make an insulator a metal. A partly filled 4f shell has several states in r²SCAN, and a calculation can end in one that is up to 0.1 eV per atom above the lowest.", "r²SCAN+rVV10 can give a metal moments that are too large, or that the real one lacks, and can choose the wrong order.", "The moment on Ce is the spin alone, without the orbital moment, which opposes the spin and is usually larger."], "caution": "Some of these results are doubtful; see the notes after them.", "values": {"formation_energy_eV_per_atom": -1.59, "energy_above_hull_meV_per_atom": 94, "cohesive_energy_eV_per_atom": 5.02, "band_gap_eV": 0.0, "states_at_fermi_level_per_eV_per_atom": 0.7, "unenhanced_sommerfeld_coefficient_mJ_per_K2_per_mol_of_atoms": 1.65, "density_g_per_cm3": 7.53, "volume_Å3_per_atom": 29.5, "magnetic_order": "ferromagnetic", "kind_of_order_is_decided_in_this_method": false, "net_moment_μB_per_formula_unit": 1.88, "formation_energy_with_spin_orbit_eV_per_atom": -1.578, "band_gap_with_spin_orbit_eV": 0.0, "states_at_fermi_level_with_spin_orbit_per_eV_per_atom": 0.72, "dimensions_of_bonding": 3, "is_polar": false, "nearest_neighbours_Å": {"Ce–Te": 3.37}, "neighbours": {"Ce": "8 Te at 3.37 Å and 6 Ce at 3.89 Å [CeTe₈ cube]", "Te": "8 Ce at 3.37 Å"}, "lowest_mixture_of_other_formulas": [{"formula": "Ce5Te6", "space_group": "C2/m", "share_of_atoms": 0.611, "formation_energy_eV_per_atom": -1.708, "structure_is_from": "Alexandria"}, {"formula": "Ce4Te3", "space_group": "I-43d", "share_of_atoms": 0.389, "formation_energy_eV_per_atom": -1.415, "structure_is_from": "Alexandria"}], "energy_above_that_mixture_meV_per_atom": 4}, "measured": ["Measured on CeTe (Fm-3m): formation enthalpy -336 kJ/mol (calorimetry).", "Measured on CeTe (Fm-3m): formation enthalpy -72 kcal/mol (298 K).", "Measured on CeTe (Fm-3m): volume 31.95 Å³/atom (diffraction)."], "structure": {"cell": {"a": 3.893}, "sites": [["Ce", "1a", 0, 0, 0], ["Te", "1b", 0.5, 0.5, 0.5]], "relaxed_in": "r²SCAN+rVV10", "before_relaxation": {"source": "a calculated one from the Open Quantum Materials Database", "space_group": "Pm-3m", "cell": {"a": 3.932}, "sites": [["Ce", "1a", 0, 0, 0], ["Te", "1b", 0.5, 0.5, 0.5]]}}, "notes_on_the_results": {"notes": ["The hull is built from a list of measured and predicted phases of these elements, in the same method. Most of those were relaxed by a learned potential and then loosely by DFT, which in a few left the potential's cell as it was. Where a further search of such a phase's structure and magnetic order ended lower and lowers the hull, that result counts.", "Through its 8 Te, Ce shares faces with 6 Ce, edges with 12 Ce, and corners with 8 Ce.", "The crystal lies 94 meV per atom above another structure of this formula, a measured one (COD 9008617) in space group Fm-3m. That structure has a formation energy of −1.684 eV per atom and 32.8 Å³ per atom, and is listed with 2 atoms in its primitive cell. On its own mesh of k-points, that structure's gap is zero in r²SCAN+rVV10 (a full calculation may find another magnetic order, and a gap that differs by about 1 eV).", "The magnetic order is undecided, since the states that were compared may fill their orbitals differently."]}, "run_times": {"relaxation_and_ground_state": ["Our DFT code, r²SCAN+rVV10 single point, 22 runs: from 14 s (2 atoms, 1,372 k-points, light settings) to 2.2 min (4 atoms, 686 k-points, spin-polarised, light settings) on 4 vCPUs (Intel Xeon), summing to 19 min.", "Our DFT code, r²SCAN+rVV10 single point, 2 runs (4 atoms, spin-polarised, light settings): 73 s (864 k-points) and 2.5 min (686 k-points) on 16 vCPUs (Intel Xeon).", "Our DFT code, r²SCAN+rVV10 relaxation (2 atoms, 13×13×13 k-mesh, spin-polarised, 5 steps): 89 s on 4 vCPUs (Intel Xeon).", "Our DFT code, r²SCAN+rVV10 relaxation, 7 runs (spin-polarised): from 35 s (2 atoms, 3,456 k-points, 4 steps) to 4.3 min (4 atoms, 1,728 k-points, 4 steps) on 16 vCPUs (Intel Xeon), summing to 13 min.", "Our DFT code, r²SCAN+rVV10 single point with band energies (2 atoms, 3,456 k-points, bands at 371 k-points, spin-polarised): 99 s on 16 vCPUs (Intel Xeon).", "Our DFT code, r²SCAN+rVV10 single point with density of states (2 atoms, 2,916 k-points, spin-polarised): 54 s on 16 vCPUs (Intel Xeon).", "Our DFT code, r²SCAN+rVV10+SOC single point with density of states (2 atoms, 2,916 k-points): 15 min on 16 vCPUs (Intel Xeon).", "Together these used 11 vCPU-hours."]}}